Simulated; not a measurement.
{"series": "Crystals in Pm-3m with 1 Ni and 1 X in the primitive cell: Hall coefficients", "what_changes": "the element X, and at times its site or the structure's type", "about": "These values are gathered from the members' own records, and the series may have further members that aren't given here. A pair of members is compared in the methods that have both. The methods disagree on it if two put it in opposite orders, each by more than any stated margin, and it's otherwise too close to tell if one is within that margin. Signs are counted likewise. A percentage is null where the mean size is within the margin. Agreement between methods doesn't show that they're right.", "quantities": [{"quantity": "the mean weak-field Hall coefficient at 295 K, for equal mean free paths, in 1e-10 m³/C", "methods_and_checks": ["Plane-wave PAW DFT, on perfect crystals at zero pressure, some of which may really be disordered, or stable only at another pressure or temperature. The main method is r²SCAN. Every method takes the main one's 0 K lattice. The transport is semiclassical, and the scattering isn't calculated: all states are assumed to have equal paths. The mean is a third of the Hall tensor's trace, and is negative for electrons. Our Hall coefficients missed their lab check, which was fixed beforehand for equal paths. In 15 nonmagnetic compounds at room temperature, two of them silicides and none an aluminide, the main method's differed from the measured ones by a median 59%, with one sign wrong, and 5 of 14 elements' signs were wrong too. For equal times the compounds' differed by 57%, with no sign wrong. With the phonons' own scattering they differed by 39%, with no sign wrong, in the 14 that gave a value. Most of the measurements are of films or were read off figures, and three doubtful ones were left out. Other studies of three of our worst misses, which we looked for only afterwards, differ from those used by up to tenfold and lie nearer to ours, so these figures may overstate our errors up to twofold."], "members": [{"member": "NiBe (Pm-3m)", "note": "Its lattice has imaginary harmonic phonons at 295 K in r²SCAN, PBEsol and RPBE, of up to 0.85i meV. Whether the real crystal keeps this structure wasn't calculated. The mean Hall coefficient's sign depends on the scattering: r²SCAN's for equal paths is the opposite of that for equal times, and so may be wrong.", "r²SCAN": -0.772, "PBEsol": -0.627, "LAK": -0.975, "HSE06": -1.05}, {"member": "NiAl (Pm-3m)", "r²SCAN": 0.6, "PBEsol": 0.58, "LAK": 0.625, "HSE06": 0.578}, {"member": "ScNi (Pm-3m)", "note": "In HSE06 the program warned of a possible lower state, with a gap or unpaired spins, though true metals can get that warning too. None was searched for.", "r²SCAN": -0.415, "PBEsol": -0.5, "LAK": -0.312, "HSE06": -0.401}], "agreement": {"margin": 0.05, "all methods": {"on_each_member's_sign": {"agree": 3, "disagree": 0}, "on_each_pair's_order": {"agree": 3, "disagree": 0}}, "PBEsol against r²SCAN": {"on_each_member's_sign": {"agree": 3, "disagree": 0}, "on_each_pair's_order": {"agree": 3, "disagree": 0}, "mean_difference": 0.0133, "mean_absolute_difference_as_percent_of_the_mean_size": 14.0, "mean_absolute_difference_in_changes_between_members_as_percent_of_their_mean_size": 16.8}, "LAK against r²SCAN": {"on_each_member's_sign": {"agree": 3, "disagree": 0}, "on_each_pair's_order": {"agree": 3, "disagree": 0}, "mean_difference": -0.025, "mean_absolute_difference_as_percent_of_the_mean_size": 18.5, "mean_absolute_difference_in_changes_between_members_as_percent_of_their_mean_size": 22.3}, "HSE06 against r²SCAN": {"on_each_member's_sign": {"agree": 3, "disagree": 0}, "on_each_pair's_order": {"agree": 3, "disagree": 0}, "mean_difference": -0.0953, "mean_absolute_difference_as_percent_of_the_mean_size": 17.6, "mean_absolute_difference_in_changes_between_members_as_percent_of_their_mean_size": 21.3}}}, {"quantity": "the mean weak-field Hall coefficient at 295 K, for equal relaxation times, in 1e-10 m³/C", "methods_and_checks": ["Plane-wave PAW DFT, on perfect crystals at zero pressure, some of which may really be disordered, or stable only at another pressure or temperature. The main method is r²SCAN. Every method takes the main one's 0 K lattice. The transport is semiclassical, and the scattering isn't calculated: all states are assumed to have equal times. The mean is a third of the Hall tensor's trace, and is negative for electrons. Our Hall coefficients missed their lab check, which was fixed beforehand for equal paths. In 15 nonmagnetic compounds at room temperature, two of them silicides and none an aluminide, the main method's differed from the measured ones by a median 59%, with one sign wrong, and 5 of 14 elements' signs were wrong too. For equal times the compounds' differed by 57%, with no sign wrong. With the phonons' own scattering they differed by 39%, with no sign wrong, in the 14 that gave a value. Most of the measurements are of films or were read off figures, and three doubtful ones were left out. Other studies of three of our worst misses, which we looked for only afterwards, differ from those used by up to tenfold and lie nearer to ours, so these figures may overstate our errors up to twofold."], "members": [{"member": "NiBe (Pm-3m)", "note": "Its lattice has imaginary harmonic phonons at 295 K in r²SCAN, PBEsol and RPBE, of up to 0.85i meV. Whether the real crystal keeps this structure wasn't calculated. The mean Hall coefficient's sign depends on the scattering: r²SCAN's for equal paths is the opposite of that for equal times, and so may be wrong.", "r²SCAN": 0.689, "PBEsol": 0.614, "LAK": 0.808, "HSE06": 0.688}, {"member": "NiAl (Pm-3m)", "r²SCAN": 0.414, "PBEsol": 0.397, "LAK": 0.425, "HSE06": 0.406}, {"member": "ScNi (Pm-3m)", "note": "In HSE06 the program warned of a possible lower state, with a gap or unpaired spins, though true metals can get that warning too. None was searched for.", "r²SCAN": -0.334, "PBEsol": -0.461, "LAK": -0.203, "HSE06": -0.329}], "agreement": {"margin": 0.05, "all methods": {"on_each_member's_sign": {"agree": 3, "disagree": 0}, "on_each_pair's_order": {"agree": 3, "disagree": 0}}, "PBEsol against r²SCAN": {"on_each_member's_sign": {"agree": 3, "disagree": 0}, "on_each_pair's_order": {"agree": 3, "disagree": 0}, "mean_difference": -0.073, "mean_absolute_difference_as_percent_of_the_mean_size": 15.2, "mean_absolute_difference_in_changes_between_members_as_percent_of_their_mean_size": 10.8}, "LAK against r²SCAN": {"on_each_member's_sign": {"agree": 3, "disagree": 0}, "on_each_pair's_order": {"agree": 3, "disagree": 0}, "mean_difference": 0.087, "mean_absolute_difference_as_percent_of_the_mean_size": 18.2, "mean_absolute_difference_in_changes_between_members_as_percent_of_their_mean_size": 11.7}, "HSE06 against r²SCAN": {"on_each_member's_sign": {"agree": 3, "disagree": 0}, "on_each_pair's_order": {"agree": 3, "disagree": 0}, "mean_difference": -0.00133, "mean_absolute_difference_as_percent_of_the_mean_size": 1.0, "mean_absolute_difference_in_changes_between_members_as_percent_of_their_mean_size": 1.3}}}, {"quantity": "the mean weak-field Hall coefficient at 295 K, for the phonons' own scattering, in 1e-10 m³/C", "methods_and_checks": ["Plane-wave PAW DFT, on perfect crystals at zero pressure, some of which may really be disordered, or stable only at another pressure or temperature. The main method is r²SCAN. The linearised Boltzmann equation was solved at 295 K, at each functional's own 0 K lattice and without spin–orbit coupling, with harmonic phonons and their couplings from density-functional perturbation theory. It leaves out thermal expansion, anharmonicity, defects and all other scattering. The mean is a third of the Hall tensor's trace, and is negative for electrons. Our Hall coefficients missed their lab check, which was fixed beforehand for equal paths. In 15 nonmagnetic compounds at room temperature, two of them silicides and none an aluminide, the main method's differed from the measured ones by a median 59%, with one sign wrong, and 5 of 14 elements' signs were wrong too. For equal times the compounds' differed by 57%, with no sign wrong. With the phonons' own scattering they differed by 39%, with no sign wrong, in the 14 that gave a value. Most of the measurements are of films or were read off figures, and three doubtful ones were left out. Other studies of three of our worst misses, which we looked for only afterwards, differ from those used by up to tenfold and lie nearer to ours, so these figures may overstate our errors up to twofold."], "members": [{"member": "NiBe (Pm-3m)", "note": "Its lattice has imaginary harmonic phonons at 295 K in r²SCAN, PBEsol and RPBE, of up to 0.85i meV. Whether the real crystal keeps this structure wasn't calculated. There's no value in r²SCAN, PBEsol and RPBE."}, {"member": "NiAl (Pm-3m)", "r²SCAN": 0.359, "PBEsol": 0.374, "RPBE": 0.341}, {"member": "ScNi (Pm-3m)", "note": "In HSE06 the program warned of a possible lower state, with a gap or unpaired spins, though true metals can get that warning too. None was searched for.", "r²SCAN": -0.199, "PBEsol": -0.348, "RPBE": -0.307}], "agreement": {"margin": 0.05, "all methods": {"on_each_member's_sign": {"agree": 2, "disagree": 0}, "on_each_pair's_order": {"agree": 1, "disagree": 0}}, "PBEsol against r²SCAN": {"on_each_member's_sign": {"agree": 2, "disagree": 0}, "on_each_pair's_order": {"agree": 1, "disagree": 0}, "mean_difference": -0.067, "mean_absolute_difference_as_percent_of_the_mean_size": 29.4, "mean_absolute_difference_in_changes_between_members_as_percent_of_their_mean_size": 29.4}, "RPBE against r²SCAN": {"on_each_member's_sign": {"agree": 2, "disagree": 0}, "on_each_pair's_order": {"agree": 1, "disagree": 0}, "mean_difference": -0.063, "mean_absolute_difference_as_percent_of_the_mean_size": 22.6, "mean_absolute_difference_in_changes_between_members_as_percent_of_their_mean_size": 16.1}}}, {"quantity": "the transverse magnetoresistance at 295 K, in 10 T and for a path of 10 nm, in %", "methods_and_checks": ["Plane-wave PAW DFT, on perfect crystals at zero pressure, some of which may really be disordered, or stable only at another pressure or temperature. The main method is r²SCAN. Every method takes the main one's 0 K lattice. The transport is semiclassical, and the scattering isn't calculated: all states are assumed to have equal paths. It's a mean over three axes at right angles, and has no lab check."], "members": [{"member": "NiBe (Pm-3m)", "note": "Its lattice has imaginary harmonic phonons at 295 K in r²SCAN, PBEsol and RPBE, of up to 0.85i meV. Whether the real crystal keeps this structure wasn't calculated.", "r²SCAN": 0.72, "PBEsol": 0.68, "LAK": 0.69, "HSE06": 0.72}, {"member": "NiAl (Pm-3m)", "r²SCAN": 0.45, "PBEsol": 0.45, "LAK": 0.5, "HSE06": 0.45}, {"member": "ScNi (Pm-3m)", "note": "In HSE06 the program warned of a possible lower state, with a gap or unpaired spins, though true metals can get that warning too. None was searched for.", "r²SCAN": 0.44, "PBEsol": 0.46, "LAK": 0.43, "HSE06": 0.39}], "agreement": {"margin": 0.01, "all methods": {"on_each_member's_sign": {"agree": 3, "disagree": 0}, "on_each_pair's_order": {"agree": 2, "disagree": 0, "too_close_to_tell": 1}}, "PBEsol against r²SCAN": {"on_each_member's_sign": {"agree": 3, "disagree": 0}, "on_each_pair's_order": {"agree": 2, "disagree": 0, "too_close_to_tell": 1}, "mean_difference": -0.00667, "mean_absolute_difference_as_percent_of_the_mean_size": 3.7, "mean_absolute_difference_in_changes_between_members_as_percent_of_their_mean_size": 21.4}, "LAK against r²SCAN": {"on_each_member's_sign": {"agree": 3, "disagree": 0}, "on_each_pair's_order": {"agree": 2, "disagree": 0, "too_close_to_tell": 1}, "mean_difference": 0.00333, "mean_absolute_difference_as_percent_of_the_mean_size": 5.6, "mean_absolute_difference_in_changes_between_members_as_percent_of_their_mean_size": 28.6}, "HSE06 against r²SCAN": {"on_each_member's_sign": {"agree": 3, "disagree": 0}, "on_each_pair's_order": {"agree": 2, "disagree": 0, "too_close_to_tell": 1}, "mean_difference": -0.0167, "mean_absolute_difference_as_percent_of_the_mean_size": 3.1, "mean_absolute_difference_in_changes_between_members_as_percent_of_their_mean_size": 17.9}}}]}